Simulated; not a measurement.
{"material": "amorphous SiO₂/largely crystalline HfO₂ with an oxide layer of 50% Hg and 50% Ta", "family": "dipole layers between amorphous silica and largely crystalline hafnia", "design": {"dopant": "Hg", "codopant": "Ta", "share": 50}, "added_cations_1e14_per_cm2": {"Hg": 3.63, "Ta": 3.63}, "method": "Learned potentials made this structure. NEP89 quenched the two films, and PET-MAD relaxed them, and then, with every mass set to 25 u, melted the middle of the stack at 5000 K, held it at 3200 K for 4.5 ps, cooled it to 1400 K in 9 ps and then to 100 K, and relaxed it. r²SCAN at 500 eV (PAW, Γ point, dipole correction) then relaxed it for up to 12 steps, towards 0.12 eV/Å. Atoms tagged 0 stayed where the potentials put them, and those tagged 2 moved as one body. The undoped stacks' and crystalline oxides' values were calculated beforehand in the DFT code, with the same PAW files. A threshold shift is the vacuum step of a blank, which is the same stack with a layer of HfO₂, less this stack's.", "check_against_measurements": "This method missed its check: for six elements, differences between mean shifts were 0.32 V off, where 0.25 was allowed and predicting no change gives 0.44. That supports a large change's direction, and not its size. The other quantities are unchecked. No measured shift was compared for Hg.", "limits": "There is no silicon channel, gate metal or fixed charge, and the layer was put at the interface by hand. The potentials have no explicit long-range electrostatics. PET-MAD's energies favour large dipoles more than r²SCAN's do, so it probably exaggerates differences between layers. The slab's free faces can set its gap. The melt's height is fixed by an assumed volume for each oxide, which the added thickness mostly repeats.", "note": "This is one small glass. Its step scatters from glass to glass by 0.6 to 1.2 V, depending on the layer, so only the mean of many is a prediction. A state's shares are as the DFT code divides it among the atoms, and another division would give other shares.", "zero_of_the_shifts": "The blank only adds HfO₂ to HfO₂, which should shift nothing, yet its vacuum step lies 0.26 ± 0.05 V from that of the stack with no layer, for an unknown cause. So the zero of these shifts is unsure by about that much, and those from the blank were mostly more negative than the measured ones.", "r2SCAN": {"vacuum_step_hafnia_less_silica_eV": -0.832, "slab_gap_eV": 2.062, "highest_filled_state_shares": {"O": 0.96, "Si": 0.0, "Hf": 0.04, "Hg": 0.0, "Ta": 0.0}, "lowest_empty_state_shares": {"O": 0.46, "Si": 0.0, "Hf": 0.04, "Hg": 0.47, "Ta": 0.03}, "threshold_shift_V": -0.458, "largest_force_left_eV_per_angstrom": 0.414, "dopants": {"Hg": {"effective_coordination_number": 3.07, "oxygen_bond_angstrom": 2.155, "share_of_its_oxygens_on_Si": 0.0, "share_of_its_oxygens_on_Hf": 0.85}, "Ta": {"effective_coordination_number": 4.67, "oxygen_bond_angstrom": 1.92, "share_of_its_oxygens_on_Si": 0.06, "share_of_its_oxygens_on_Hf": 0.71}}, "Si_O_Si_bridges": 47, "oxygens_on_one_Si": 2, "O_O_bonds": 0}, "structure_from_the_learned_potentials": {"cell_angstrom": [10.5, 10.5, 30.0], "elements": "O Si O Si O O O Si Si Si Si O O O O O O O Si O O O O O O O O Si Si O O O Si Si Si Si O O O O O Si O Si Si O O Si O O O Si Si Si O O Si O O O O O O O O O O Si Si O O Si O O O Hf Hf O O O O Hf Hf O O Hf O O O Hf Hf O Hf O O O O O O Hf Hf Hf O Hf Hf O O O O O O O O O Hf Hf Hf O O O O Hf Hf O O O Hf O O Hf O Hf Hf O Hf O O O O Hf O O O O Hg Ta Hg O O O Ta Hg O Ta Ta O O O O O O Hg O O O O", "tags": "0001110010001000011100110010001011000011000011100001111111001111101111101221112211222212211111211122221112111111111222212222221111212121221222221111111111111111111111", "positions_angstrom": [[5.39, 8.342, 6.037], [2.246, 3.444, 6.121], [2.34, 6.485, 8.105], [2.291, 9.05, 11.754], [9.117, 5.198, 10.916], [6.119, 9.446, 12.999], [1.194, 2.421, 5.403], [0.856, 8.887, 6.62], [7.813, 4.459, 10.271], [4.861, 2.137, 6.736], [2.404, 6.354, 6.476], [0.125, 1.775, 7.728], [9.529, 9.604, 10.658], [1.341, 10.381, 6.182], [5.27, 7.155, 8.353], [6.27, 3.005, 6.748], [5.158, 4.375, 8.596], [3.222, 3.766, 10.095], [1.65, 1.431, 11.462], [5.577, 6.919, 12.582], [3.773, 2.955, 5.828], [7.704, 4.504, 8.631], [8.734, 10.074, 13.126], [6.458, 5.104, 10.903], [3.962, 6.274, 6.107], [1.108, 8.76, 8.217], [2.298, 8.119, 10.415], [6.443, 4.4, 7.6], [5.823, 9.786, 6.651], [7.312, 9.922, 6.062], [7.234, 0.364, 10.246], [1.628, 7.661, 5.881], [5.644, 5.336, 12.304], [6.855, 1.765, 10.947], [0.986, 2.712, 8.708], [5.941, 8.342, 9.208], [6.418, 5.698, 6.608], [5.719, 9.681, 8.28], [2.59, 0.118, 11.479], [8.945, 1.278, 20.222], [4.353, 1.982, 8.287], [0.433, 1.247, 6.225], [5.031, 0.62, 6.177], [8.786, 10.09, 6.615], [10.027, 10.052, 12.139], [5.195, 8.576, 10.618], [0.791, 9.02, 12.48], [1.553, 7.498, 9.119], [9.752, 8.802, 6.352], [9.444, 0.815, 5.763], [1.853, 4.984, 5.786], [2.76, 4.12, 11.613], [0.148, 5.175, 10.364], [5.129, 8.411, 12.238], [0.198, 1.033, 12.083], [2.305, 2.69, 12.253], [7.187, 0.121, 13.382], [3.55, 8.574, 12.663], [0.121, 3.906, 9.356], [8.699, 10.322, 8.23], [7.542, 8.313, 9.501], [6.543, 4.694, 13.46], [5.422, 2.398, 10.54], [0.312, 6.612, 9.651], [1.492, 1.761, 9.891], [2.088, 3.343, 7.72], [1.382, 5.017, 11.445], [8.275, 9.774, 9.664], [4.523, 3.13, 9.406], [7.966, 2.887, 10.635], [6.851, 1.436, 12.504], [5.295, 6.881, 6.751], [10.391, 2.823, 18.443], [7.755, 0.522, 24.592], [7.426, 9.272, 22.779], [6.932, 5.712, 19.905], [8.639, 10.308, 18.235], [0.711, 7.722, 20.917], [10.195, 0.527, 24.542], [4.898, 9.278, 22.583], [3.878, 0.092, 19.39], [0.272, 5.836, 20.182], [1.064, 4.022, 23.068], [2.504, 4.021, 24.594], [4.945, 7.526, 24.541], [8.9, 5.772, 24.168], [9.788, 0.621, 16.802], [7.754, 4.022, 24.597], [2.177, 2.272, 22.78], [0.266, 2.165, 20.294], [6.713, 5.094, 15.378], [7.513, 1.6, 18.212], [9.02, 4.193, 17.535], [6.224, 0.539, 20.952], [2.504, 0.521, 24.594], [8.167, 4.015, 19.376], [2.587, 2.704, 19.856], [4.988, 5.631, 19.336], [7.427, 2.273, 22.781], [3.649, 5.771, 24.169], [3.65, 9.27, 24.168], [6.314, 4.023, 23.069], [10.286, 3.286, 16.064], [9.224, 8.646, 20.743], [1.96, 9.576, 19.628], [2.176, 9.272, 22.78], [2.55, 3.034, 17.071], [8.727, 5.424, 15.624], [6.388, 4.025, 21.017], [0.576, 4.032, 20.993], [1.741, 0.798, 18.244], [8.819, 6.75, 20.322], [3.481, 8.339, 20.342], [2.011, 4.831, 14.446], [7.091, 2.261, 20.138], [1.063, 0.522, 23.069], [8.9, 2.272, 24.17], [10.195, 4.027, 24.538], [10.149, 2.279, 22.584], [8.741, 8.509, 17.192], [7.755, 7.522, 24.594], [1.064, 7.522, 23.066], [8.9, 9.272, 24.168], [2.504, 7.52, 24.592], [10.148, 9.281, 22.582], [10.148, 5.781, 22.583], [5.407, 9.212, 20.29], [6.227, 7.0, 15.585], [2.09, 8.328, 18.104], [3.529, 6.972, 18.768], [2.177, 5.771, 22.78], [6.855, 7.9, 17.192], [6.314, 7.522, 23.068], [4.69, 1.48, 16.776], [6.313, 0.521, 23.068], [7.595, 9.231, 19.666], [7.427, 5.771, 22.782], [10.195, 7.527, 24.539], [6.262, 7.474, 20.992], [3.649, 2.271, 24.17], [4.899, 2.278, 22.586], [4.944, 4.026, 24.541], [4.945, 0.524, 24.54], [4.898, 5.781, 22.584], [3.814, 4.301, 20.735], [0.738, 1.794, 16.753], [1.145, 9.401, 15.507], [2.199, 5.822, 19.7], [4.078, 4.801, 12.272], [5.23, 2.478, 19.167], [6.501, 1.425, 16.555], [0.046, 5.228, 14.756], [7.319, 6.002, 17.899], [3.612, 1.789, 18.558], [3.07, 4.506, 15.977], [5.292, 8.185, 18.454], [1.177, 0.498, 20.977], [7.228, 3.312, 16.397], [10.28, 5.641, 18.195], [6.79, 10.077, 17.12], [1.563, 0.993, 15.276], [0.219, 7.419, 16.912], [6.991, 0.734, 14.844], [4.803, 4.284, 15.507], [10.25, 9.472, 19.278], [3.1, 6.045, 16.936]]}, "structure_after_r2SCAN": {"cell_angstrom": [10.5, 10.5, 30.0], "elements": "O Si O Si O O O Si Si Si Si O O O O O O O Si O O O O O O O O Si Si O O O Si Si Si Si O O O O O Si O Si Si O O Si O O O Si Si Si O O Si O O O O O O O O O O Si Si O O Si O O O Hf Hf O O O O Hf Hf O O Hf O O O Hf Hf O Hf O O O O O O Hf Hf Hf O Hf Hf O O O O O O O O O Hf Hf Hf O O O O Hf Hf O O O Hf O O Hf O Hf Hf O Hf O O O O Hf O O O O Hg Ta Hg O O O Ta Hg O Ta Ta O O O O O O Hg O O O O", "tags": "0001110010001000011100110010001011000011000011100001111111001111101111101221112211222212211111211122221112111111111222212222221111212121221222221111111111111111111111", "positions_angstrom": [[5.39, 8.342, 6.037], [2.246, 3.444, 6.121], [2.34, 6.485, 8.105], [2.3, 8.978, 11.76], [9.098, 5.187, 10.912], [6.139, 9.311, 12.896], [1.194, 2.421, 5.403], [0.856, 8.887, 6.62], [7.794, 4.437, 10.283], [4.861, 2.137, 6.736], [2.404, 6.354, 6.476], [0.125, 1.775, 7.728], [9.554, 9.604, 10.644], [1.341, 10.381, 6.182], [5.27, 7.155, 8.353], [6.27, 3.005, 6.748], [5.158, 4.375, 8.596], [3.227, 3.728, 10.078], [1.654, 1.356, 11.439], [5.583, 6.798, 12.679], [3.773, 2.955, 5.828], [7.704, 4.504, 8.631], [8.75, 9.966, 13.122], [6.438, 5.061, 10.942], [3.962, 6.274, 6.107], [1.108, 8.76, 8.217], [2.331, 8.075, 10.406], [6.443, 4.4, 7.6], [5.823, 9.786, 6.651], [7.312, 9.922, 6.062], [7.247, 0.36, 10.294], [1.628, 7.661, 5.881], [5.588, 5.222, 12.335], [6.858, 1.737, 11.038], [0.986, 2.712, 8.708], [5.941, 8.342, 9.208], [6.418, 5.698, 6.608], [5.719, 9.681, 8.28], [2.597, 0.044, 11.463], [8.832, 0.059, 20.21], [4.353, 1.982, 8.287], [0.433, 1.247, 6.225], [5.031, 0.62, 6.177], [8.786, 10.09, 6.615], [10.055, 9.972, 12.146], [5.171, 8.437, 10.614], [0.799, 8.928, 12.456], [1.553, 7.498, 9.119], [9.752, 8.802, 6.352], [9.444, 0.815, 5.763], [1.853, 4.984, 5.786], [2.731, 4.052, 11.584], [0.132, 5.164, 10.371], [5.117, 8.263, 12.223], [0.227, 0.961, 12.128], [2.34, 2.602, 12.222], [7.191, -0.061, 13.378], [3.551, 8.468, 12.667], [0.121, 3.906, 9.356], [8.699, 10.322, 8.23], [7.538, 8.328, 9.513], [6.355, 4.371, 13.454], [5.433, 2.374, 10.578], [0.324, 6.604, 9.674], [1.469, 1.732, 9.887], [2.088, 3.343, 7.72], [1.348, 4.937, 11.462], [8.283, 9.781, 9.671], [4.551, 3.112, 9.416], [7.953, 2.877, 10.713], [6.879, 1.34, 12.609], [5.295, 6.881, 6.751], [10.19, 1.754, 18.508], [7.518, -0.676, 24.681], [7.19, 8.074, 22.868], [6.777, 4.579, 20.107], [8.469, 9.329, 18.314], [0.513, 6.612, 20.947], [9.959, -0.672, 24.63], [4.662, 8.08, 22.672], [3.584, -1.045, 19.523], [0.08, 4.642, 20.276], [0.828, 2.824, 23.157], [2.267, 2.822, 24.683], [4.708, 6.328, 24.63], [8.664, 4.574, 24.257], [9.746, -0.554, 16.921], [7.518, 2.824, 24.685], [1.941, 1.074, 22.869], [0.197, 0.978, 20.288], [6.418, 4.113, 15.387], [7.462, 0.652, 18.25], [8.696, 3.079, 17.66], [6.078, -0.662, 20.996], [2.268, -0.677, 24.683], [8.004, 2.911, 19.57], [2.523, 1.664, 20.021], [4.847, 4.49, 19.41], [7.19, 1.075, 22.87], [3.413, 4.573, 24.258], [3.414, 8.072, 24.257], [6.078, 2.825, 23.158], [9.947, 2.127, 16.112], [9.007, 7.508, 20.812], [1.702, 8.38, 19.867], [1.94, 8.074, 22.868], [2.341, 1.998, 17.2], [8.431, 4.354, 15.791], [6.137, 2.828, 21.104], [0.389, 2.826, 21.048], [1.432, -0.169, 18.552], [8.655, 5.614, 20.483], [3.237, 7.145, 20.38], [1.708, 3.844, 14.65], [6.922, 1.119, 20.266], [0.827, -0.676, 23.157], [8.664, 1.074, 24.258], [9.959, 2.829, 24.627], [9.913, 1.081, 22.673], [8.57, 7.507, 17.042], [7.519, 6.324, 24.682], [0.828, 6.324, 23.155], [8.663, 8.073, 24.257], [2.268, 6.322, 24.681], [9.912, 8.083, 22.671], [9.912, 4.582, 22.672], [5.166, 8.066, 20.392], [5.901, 5.905, 15.897], [1.92, 7.246, 17.977], [3.432, 5.741, 18.834], [1.94, 4.572, 22.868], [6.698, 6.845, 17.413], [6.078, 6.324, 23.157], [4.413, 0.318, 16.868], [6.077, -0.677, 23.156], [7.438, 7.997, 19.548], [7.191, 4.573, 22.871], [9.959, 6.329, 24.628], [6.061, 6.351, 21.069], [3.413, 1.073, 24.259], [4.663, 1.079, 22.674], [4.708, 2.828, 24.63], [4.709, -0.675, 24.629], [4.662, 4.582, 22.673], [3.608, 3.242, 20.978], [0.499, 0.8, 16.893], [1.915, 8.635, 16.457], [1.976, 4.727, 19.709], [3.998, 4.777, 12.279], [5.121, 1.235, 19.218], [6.255, 0.476, 16.696], [-0.248, 4.212, 14.953], [7.226, 5.038, 18.181], [3.427, 0.674, 18.694], [2.888, 3.414, 16.026], [5.034, 7.161, 18.529], [0.992, -0.722, 21.079], [6.862, 2.408, 16.629], [10.065, 4.467, 18.309], [6.66, 9.119, 17.144], [1.592, -0.114, 15.55], [-0.192, 6.493, 17.41], [6.899, 0.23, 14.933], [4.572, 3.168, 15.381], [10.077, 8.28, 19.301], [3.026, 4.944, 16.986]]}, "run_times": ["melt and quench of 2 cells with the learned potential PET-MAD, 64 runs (166 atoms): 2,967 to 5,848 s each on 4 vCPUs (AMD EPYC, Intel Xeon).", "r²SCAN relaxation, 120 runs (166 atoms): 178 to 1,209 s each on 16 vCPUs (AMD EPYC, Intel Xeon).", "HSE06 single point, 3 runs (166 atoms): 631 to 930 s each on 16 vCPUs (AMD EPYC, Intel Xeon)."]}